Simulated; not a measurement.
{"material": "amorphous SiO₂/largely crystalline HfO₂ with an oxide layer of Mo, at 3.6×10¹⁴ cations/cm²", "family": "thinner and thicker dipole layers between amorphous silica and largely crystalline hafnia", "design": {"dopant": "Mo", "codopant": null, "share": 50, "cations": 4}, "added_cations_1e14_per_cm2": {"Mo": 3.63}, "method": "Learned potentials made this structure. NEP89 quenched the two films, and PET-MAD relaxed them, and then, with every mass set to 25 u, melted the middle of the stack at 5000 K, held it at 3200 K for 4.5 ps, cooled it to 1400 K in 9 ps and then to 100 K, and relaxed it. r²SCAN at 500 eV (PAW, Γ point, dipole correction) then relaxed it for up to 12 steps, towards 0.12 eV/Å. Atoms tagged 0 stayed where the potentials put them, and those tagged 2 moved as one body. The undoped stacks' and crystalline oxides' values were calculated beforehand in the DFT code, with the same PAW files. A threshold shift is the vacuum step of a blank, which is the same stack with a layer of HfO₂, less this stack's. The blank's layer has as many cations as this one. What HSE06 adds to the blank is taken from a blank with eight. No cell was tested for whether bonds still join the silica to the hafnia.", "check_against_measurements": "At this dose the method failed its check. With La, Al and Y, mean shifts from the blank were 0.165 V off, where predicting no shift gives 0.166, though the three came out in the measured order. From the stack with no layer, which wasn't the check's zero, they were 0.05 V off. The measured values were interpolated or scaled from other doses, and the other elements and quantities are unchecked at this one. No measured shift was compared for Mo.", "limits": "There is no silicon channel, gate metal or fixed charge, and the layer was put at the interface by hand. The potentials have no explicit long-range electrostatics. PET-MAD's energies favour large dipoles more than r²SCAN's do, so it probably exaggerates differences between layers. The slab's free faces can set its gap. The melt's height is fixed by an assumed volume for each oxide, which the added thickness mostly repeats.", "note": "This is one small glass. Its step scatters from glass to glass by 0.6 to 1.2 V, depending on the layer, so only the mean of many is a prediction. A state's shares are as the DFT code divides it among the atoms, and another division would give other shares.", "zero_of_the_shifts": "The blank only adds HfO₂ to HfO₂, which should shift nothing, yet its vacuum step lies 0.21 ± 0.05 V from that of the stack with no layer, for an unknown cause. So the zero of these shifts is unsure by about that much, and those from the blank were mostly more negative than the measured ones. This layer's mean shift is negative from the blank and positive from the stack with no layer, so the calculation doesn't show which way it moves a threshold.", "r2SCAN": {"vacuum_step_hafnia_less_silica_eV": 0.323, "slab_gap_eV": 1.018, "highest_filled_state_shares": {"O": 0.92, "Si": 0.0, "Hf": 0.07, "Mo": 0.01}, "lowest_empty_state_shares": {"O": 0.36, "Si": 0.02, "Hf": 0.01, "Mo": 0.61}, "threshold_shift_V": -0.837, "largest_force_left_eV_per_angstrom": 0.094, "dopants": {"Mo": {"effective_coordination_number": 4.27, "oxygen_bond_angstrom": 1.807, "share_of_its_oxygens_on_Si": 0.17, "share_of_its_oxygens_on_Hf": 0.72}}, "Si_O_Si_bridges": 44, "oxygens_on_one_Si": 8, "O_O_bonds": 0}, "structure_from_the_learned_potentials": {"cell_angstrom": [10.5, 10.5, 29.0], "elements": "O O O Si O O Si O O Si Si Si O O Si Si O Si O Si O Si Si Si O O Si O Si O O O Si Si O O Si O O Si O O Si O O O O O O O O O O Si O Si Si O O Si O O O O O O O O Si O O O O Hf Hf O O O O O O O O Hf Hf O O Hf O O O Hf O O O O Hf Hf O O O O Hf O Hf O O O Hf O Hf Hf O O O O O Hf Hf Hf O O O Hf Hf O O Hf O Hf O O O Hf O Hf O O O O Hf O Hf O O Mo O O O O O O O Mo O O Mo O O Mo", "tags": "0110111100111100010000100000110111010111101111010000110011100111100010102121122122212112121111111122221112222122121112211221221112222211211222111111111111111111", "positions_angstrom": [[9.99, 1.163, 5.512], [7.718, 2.133, 9.936], [3.426, 9.096, 15.356], [6.334, 0.602, 7.302], [0.009, 8.307, 9.401], [8.98, 8.399, 11.328], [9.178, 3.495, 13.424], [1.045, 9.971, 11.092], [8.33, 4.993, 8.004], [7.31, 4.896, 9.268], [1.068, 2.9, 8.949], [4.293, 8.723, 9.949], [7.252, 0.186, 11.437], [0.301, 3.678, 10.15], [10.016, 8.405, 7.892], [2.273, 7.023, 7.122], [2.165, 5.665, 6.224], [7.472, 9.521, 14.887], [5.89, 4.426, 8.588], [10.462, 2.546, 6.301], [2.137, 4.033, 8.293], [7.879, 7.685, 6.078], [8.269, 6.935, 10.996], [8.198, 4.75, 6.388], [9.816, 9.944, 7.392], [5.176, 10.099, 6.75], [4.969, 8.501, 6.972], [7.59, 0.715, 6.283], [7.09, 2.836, 11.259], [7.218, 6.553, 9.809], [8.616, 7.689, 7.516], [7.293, 4.345, 10.778], [0.102, 4.971, 11.1], [10.132, 9.325, 10.58], [2.608, 6.528, 8.647], [9.415, 5.891, 10.583], [9.007, 10.452, 6.067], [10.152, 4.483, 12.589], [3.649, 5.097, 11.05], [7.814, 0.534, 9.952], [3.092, 1.108, 11.679], [3.49, 7.952, 6.527], [6.096, 9.926, 12.254], [6.726, 8.998, 13.463], [9.347, 0.103, 9.992], [5.529, 2.464, 11.457], [8.546, 9.016, 5.315], [8.65, 8.491, 15.246], [6.987, 0.029, 8.667], [0.841, 7.789, 7.171], [8.214, 6.169, 5.545], [1.482, 3.083, 5.94], [3.364, 7.659, 10.708], [4.38, 1.749, 12.396], [6.249, 7.796, 6.234], [5.566, 3.624, 7.189], [2.768, 6.231, 10.259], [5.169, 0.482, 13.05], [1.795, 1.593, 9.536], [2.477, 4.132, 6.708], [10.492, 2.224, 7.884], [8.019, 2.734, 12.573], [5.388, 9.068, 11.105], [3.34, 10.005, 9.64], [5.812, 4.919, 13.781], [5.664, 2.043, 7.502], [4.088, 3.887, 6.561], [4.992, 8.235, 8.561], [2.275, 0.391, 10.491], [6.736, 4.058, 6.141], [1.357, 5.97, 11.05], [9.41, 3.754, 5.958], [3.64, 0.365, 21.671], [10.102, 0.516, 18.548], [2.228, 5.622, 22.156], [7.288, 2.379, 19.953], [0.358, 6.186, 16.378], [8.848, 2.123, 23.636], [8.85, 9.119, 23.637], [1.754, 0.908, 15.313], [1.112, 0.372, 21.871], [6.364, 3.873, 21.871], [0.791, 9.123, 23.683], [7.166, 3.692, 16.249], [10.144, 0.371, 23.263], [2.81, 5.422, 14.573], [4.668, 7.019, 12.913], [2.229, 9.122, 22.156], [3.846, 2.905, 13.361], [8.849, 5.623, 23.638], [10.06, 8.807, 18.501], [3.655, 7.179, 19.527], [2.398, 2.13, 20.056], [4.685, 2.275, 18.96], [2.446, 5.673, 20.025], [0.931, 8.937, 16.257], [4.904, 8.598, 16.71], [2.253, 5.714, 16.474], [8.892, 7.366, 21.679], [3.598, 9.119, 23.629], [8.892, 0.367, 21.68], [0.79, 2.123, 23.684], [3.441, 0.484, 19.446], [3.875, 10.177, 17.489], [3.852, 4.841, 13.048], [6.364, 0.374, 21.871], [3.639, 3.869, 21.673], [1.111, 3.872, 21.868], [4.892, 7.372, 23.258], [10.169, 5.722, 19.446], [7.48, 9.123, 22.164], [2.227, 2.123, 22.156], [8.155, 7.06, 17.756], [6.038, 2.122, 23.684], [7.636, 5.675, 20.041], [8.042, 4.25, 17.869], [5.452, 7.677, 18.423], [4.891, 0.371, 23.256], [10.144, 3.871, 23.262], [6.495, 5.892, 18.355], [5.839, 4.988, 16.678], [1.114, 7.371, 21.87], [6.365, 7.373, 21.873], [9.182, 4.11, 19.587], [4.892, 3.871, 23.257], [6.039, 5.621, 23.685], [8.489, 4.052, 14.755], [9.753, 7.746, 16.73], [8.054, 0.441, 18.36], [7.479, 2.123, 22.163], [3.597, 2.12, 23.627], [3.599, 5.623, 23.628], [0.792, 5.621, 23.683], [10.144, 7.371, 23.262], [5.544, 10.482, 19.299], [8.943, 7.503, 19.653], [3.641, 7.367, 21.672], [10.071, 2.343, 19.178], [0.138, 9.935, 13.812], [8.889, 3.87, 21.68], [7.479, 5.622, 22.165], [6.038, 9.124, 23.684], [3.424, 3.846, 19.423], [2.843, 9.048, 19.945], [7.69, 8.865, 20.136], [6.526, 1.333, 18.716], [3.178, 7.212, 17.424], [1.65, 0.334, 18.106], [5.992, 7.233, 15.33], [2.62, 4.212, 17.632], [9.933, 0.769, 16.54], [6.389, 9.725, 16.031], [8.212, 0.458, 14.494], [10.049, 0.71, 14.728], [7.609, 6.642, 12.491], [4.873, 5.353, 19.403], [2.246, 10.095, 16.352], [10.238, 2.277, 13.83], [6.457, 2.002, 16.965], [6.166, 6.684, 13.66]]}, "structure_after_r2SCAN": {"cell_angstrom": [10.5, 10.5, 29.0], "elements": "O O O Si O O Si O O Si Si Si O O Si Si O Si O Si O Si Si Si O O Si O Si O O O Si Si O O Si O O Si O O Si O O O O O O O O O O Si O Si Si O O Si O O O O O O O O Si O O O O Hf Hf O O O O O O O O Hf Hf O O Hf O O O Hf O O O O Hf Hf O O O O Hf O Hf O O O Hf O Hf Hf O O O O O Hf Hf Hf O O O Hf Hf O O Hf O Hf O O O Hf O Hf O O O O Hf O Hf O O Mo O O O O O O O Mo O O Mo O O Mo", "tags": "0110111100111100010000100000110111010111101111010000110011100111100010102121122122212112121111111122221112222122121112211221221112222211211222111111111111111111", "positions_angstrom": [[9.99, 1.163, 5.512], [7.776, 2.099, 9.898], [3.715, 8.819, 15.229], [6.334, 0.602, 7.302], [0.031, 8.295, 9.388], [9.068, 8.356, 11.342], [9.378, 3.278, 13.35], [1.09, 9.974, 11.059], [8.33, 4.993, 8.004], [7.31, 4.896, 9.268], [1.098, 2.868, 8.939], [4.311, 8.696, 9.96], [7.303, 0.128, 11.416], [0.342, 3.61, 10.149], [10.016, 8.405, 7.892], [2.273, 7.023, 7.122], [2.165, 5.665, 6.224], [7.72, 9.314, 14.784], [5.89, 4.426, 8.588], [10.462, 2.546, 6.301], [2.137, 4.033, 8.293], [7.879, 7.685, 6.078], [8.396, 6.879, 11.003], [8.198, 4.75, 6.388], [9.816, 9.944, 7.392], [5.176, 10.099, 6.75], [4.969, 8.501, 6.972], [7.59, 0.715, 6.283], [7.17, 2.788, 11.236], [7.294, 6.536, 9.841], [8.616, 7.689, 7.516], [7.328, 4.304, 10.758], [0.19, 4.905, 11.102], [10.181, 9.306, 10.582], [2.608, 6.528, 8.647], [9.53, 5.842, 10.547], [9.007, 10.452, 6.067], [10.275, 4.379, 12.574], [3.771, 5.036, 10.916], [7.849, 0.5, 9.941], [3.195, 1.031, 11.635], [3.49, 7.952, 6.527], [6.173, 9.845, 12.255], [6.847, 8.868, 13.387], [9.378, 0.058, 9.966], [5.614, 2.398, 11.451], [8.546, 9.016, 5.315], [8.835, 8.195, 15.067], [6.987, 0.029, 8.667], [0.841, 7.789, 7.171], [8.214, 6.169, 5.545], [1.482, 3.083, 5.94], [3.396, 7.618, 10.714], [4.471, 1.66, 12.388], [6.249, 7.796, 6.234], [5.566, 3.624, 7.189], [2.835, 6.185, 10.24], [5.263, 0.409, 13.064], [1.867, 1.574, 9.494], [2.477, 4.132, 6.708], [10.492, 2.224, 7.884], [8.151, 2.633, 12.497], [5.411, 9.048, 11.094], [3.352, 9.955, 9.595], [5.992, 4.731, 13.601], [5.664, 2.043, 7.502], [4.088, 3.887, 6.561], [4.992, 8.235, 8.561], [2.33, 0.368, 10.458], [6.736, 4.058, 6.141], [1.462, 5.876, 11.071], [9.41, 3.754, 5.958], [3.988, -0.003, 21.508], [10.35, 0.148, 18.414], [2.576, 5.253, 21.993], [7.599, 1.986, 19.797], [0.614, 5.879, 16.247], [9.197, 1.755, 23.473], [9.198, 8.751, 23.474], [1.944, 0.596, 15.084], [1.461, 0.004, 21.708], [6.712, 3.505, 21.708], [1.139, 8.754, 23.52], [7.417, 3.318, 16.147], [10.492, 0.003, 23.1], [3.053, 5.315, 14.466], [4.857, 6.88, 12.799], [2.577, 8.753, 21.993], [3.915, 2.819, 13.327], [9.198, 5.255, 23.475], [10.361, 8.438, 18.285], [3.977, 6.817, 19.392], [2.704, 1.774, 19.877], [5.006, 1.901, 18.84], [2.773, 5.309, 19.86], [1.196, 8.618, 16.034], [5.177, 8.35, 16.654], [2.51, 5.436, 16.387], [9.24, 6.998, 21.516], [3.947, 8.751, 23.466], [9.24, -0.001, 21.517], [1.138, 1.754, 23.521], [3.743, 0.127, 19.297], [4.115, 9.938, 17.314], [4.019, 4.74, 12.927], [6.713, 0.006, 21.708], [3.987, 3.501, 21.51], [1.459, 3.503, 21.705], [5.24, 7.003, 23.095], [10.506, 5.33, 19.279], [7.828, 8.755, 22.001], [2.575, 1.755, 21.993], [8.457, 6.708, 17.582], [6.386, 1.754, 23.521], [7.968, 5.331, 19.872], [8.308, 3.874, 17.74], [5.756, 7.329, 18.289], [5.24, 0.003, 23.093], [10.492, 3.503, 23.099], [6.805, 5.549, 18.197], [6.126, 4.658, 16.516], [1.462, 7.003, 21.707], [6.713, 7.005, 21.71], [9.491, 3.75, 19.435], [5.24, 3.503, 23.094], [6.387, 5.253, 23.522], [8.758, 3.774, 14.723], [9.997, 7.44, 16.527], [8.341, 0.059, 18.185], [7.827, 1.755, 22.0], [3.945, 1.752, 23.464], [3.947, 5.255, 23.465], [1.14, 5.252, 23.52], [10.492, 7.003, 23.099], [5.832, 10.065, 19.116], [9.284, 7.127, 19.486], [3.989, 6.999, 21.508], [10.362, 1.972, 19.019], [0.281, 9.631, 13.659], [9.237, 3.502, 21.517], [7.827, 5.254, 22.002], [6.387, 8.756, 23.521], [3.738, 3.492, 19.259], [3.15, 8.691, 19.783], [8.057, 8.508, 19.961], [6.81, 0.945, 18.574], [3.449, 6.929, 17.306], [1.894, -0.033, 17.909], [6.168, 6.983, 15.258], [2.946, 3.884, 17.461], [10.198, 0.478, 16.389], [6.653, 9.47, 15.956], [8.482, 0.228, 14.413], [10.37, 0.47, 14.584], [7.843, 6.504, 12.508], [5.197, 4.987, 19.247], [2.489, 9.792, 16.168], [10.424, 2.02, 13.597], [6.705, 1.63, 16.845], [6.335, 6.5, 13.58]]}, "run_times": ["melt and quench of 2 cells with the learned potential PET-MAD, 64 runs (160 atoms): 2,015 to 5,347 s each on 4 vCPUs (AMD EPYC, Intel Xeon).", "r²SCAN relaxation, 128 runs (160 atoms): 120 to 696 s each on 16 vCPUs (AMD EPYC, Intel Xeon).", "HSE06 single point, 4 runs (160 atoms): 704 to 788 s each on 16 vCPUs (AMD EPYC, Intel Xeon)."]}